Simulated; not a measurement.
{"formula": "La2MgAg2", "space_group": "P4/mbm", "property": "relaxed structure and formation energy", "method": {"name": "r²SCAN", "program": "dft", "known_error": "On alloys and other crystals with few anions or none in our tests, it missed measured formation enthalpies by 0.05 eV per atom and volumes by 1.5% on average. Its competing phases and elements may have used any of our builds. Put on one zero, their energies agreed within 0.13 meV per atom in nine of ten, but about one magnetic run in fifty ended in another state."}, "notes": ["A learned potential took the relaxation's first steps, and DFT finished it. No distortion of lower symmetry was looked for, except any that an order of spins or orbitals brings, so the crystal may be unstable against one.", "The hull is built from a list of measured and predicted phases of these elements, in the same method. Most of those were relaxed by a learned potential and then loosely by DFT, which in a few left the potential's cell as it was.", "In our tests the cohesive energies of 22 transition metals missed by 0.4 eV per atom on average, and a compound carries its elements' errors in proportion.", "The states at the Fermi level are averaged over about 0.1 eV.", "The formation energy is relative to double hcp La, hcp Mg and fcc Ag.", "Our list of phases has no other structure of this formula, so none was compared."], "values": {"formation_energy_eV_per_atom": -0.264, "energy_above_hull_meV_per_atom": 4, "cohesive_energy_eV_per_atom": 3.33, "band_gap_eV": 0.0, "states_at_fermi_level_per_eV_per_atom": 1.01, "unenhanced_sommerfeld_coefficient_mJ_per_K2_per_mol_of_atoms": 2.39, "density_g_per_cm3": 6.18, "volume_Å3_per_atom": 27.81, "magnetic_order": "none", "dimensions_of_bonding": 3, "is_polar": false, "nearest_neighbours_Å": {"Ag–Ag": 2.93, "La–Ag": 3.11, "Mg–Ag": 3.26}, "neighbours": {"La": "6 Ag (2 at 3.11 and 4 at 3.22 Å), 4 Mg at 3.67 Å and 3 La (1 at 4.03 and 2 at 4.09 Å)", "Mg": "4 Ag at 3.26 Å and 8 La at 3.67 Å", "Ag": "1 Ag at 2.93 Å, 6 La (2 at 3.11 and 4 at 3.22 Å) and 2 Mg at 3.26 Å"}, "lowest_mixture_of_other_formulas": [{"formula": "LaMgAg", "space_group": "P-62m", "share_of_atoms": 0.6, "formation_energy_eV_per_atom": -0.268, "structure_is_from": "the Materials Project"}, {"formula": "LaAg", "space_group": "Pnma", "share_of_atoms": 0.4, "formation_energy_eV_per_atom": -0.268, "structure_is_by_analogy": true}], "energy_above_that_mixture_meV_per_atom": 4}, "structure": {"cell": {"a": 8.244, "c": 4.092}, "sites": [["La", "4g", 0.173, 0.673, 0], ["Mg", "2b", 0, 0, 0.5], ["Ag", "4h", 0.3744, 0.8744, 0.5]], "relaxed_in": "r²SCAN", "before_relaxation": {"source": "a calculated one from the Open Quantum Materials Database", "space_group": "P4/mbm", "cell": {"a": 8.155, "c": 4.157}, "sites": [["La", "4g", 0.1716, 0.6716, 0], ["Mg", "2b", 0, 0, 0.5], ["Ag", "4h", 0.3725, 0.8725, 0.5]]}}, "notes_on_the_results": {"notes": ["No lower state came from starting with parallel or opposed spins."]}, "run_times": {"relaxation_and_ground_state": ["The learned potential PET-MAD, first guess at the structure, which DFT may not use (10 atoms): 12 s on 4 vCPUs (AMD EPYC).", "r²SCAN single point, 10 runs: from 9 s (10 atoms, 108 k-points, light settings) to 33 s (10 atoms, 108 k-points, spin-polarised, light settings) on 4 vCPUs (AMD EPYC), summing to 3.6 min.", "r²SCAN single point (20 atoms, 54 k-points, spin-polarised, light settings): 25 s on 16 vCPUs (AMD EPYC).", "r²SCAN relaxation, 3 runs (10 atoms): from 8 s (160 k-points, 2 steps) to 11 s (300 k-points, 4 steps) on 16 vCPUs (AMD EPYC), summing to 29 s.", "r²SCAN single point with band energies (10 atoms, 160 k-points, bands at 103 k-points): 14 s on 16 vCPUs (AMD EPYC).", "Together these used 33 vCPU-minutes."]}}